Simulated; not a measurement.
{"formula": "KEuSiS4", "space_group": "P2_1/m", "property": "band gap", "method": {"name": "HSE06, without phonons or spin–orbit coupling", "program": "dft", "known_error": "We have no test on trivalent europium, whose empty 4f level may set the gap, and in our tests on three chalcogenides of divalent europium, whose gaps start from 4f levels, HSE06 was 1 to 1.5 eV narrower than the measured gap."}, "notes": ["The least direct gap is taken within one spin.", "HSE06 with spin–orbit coupling isn't set up here for magnets.", "Spin–orbit coupling, which is left out, splits a partly filled f shell, and may change this gap markedly.", "Coordinates of k are in the reciprocal axes of the conventional cell.", "The remaining notes are on the crystal's structure and ground state.", "r²SCAN can make the volume of a compound of divalent Eu 5% too small. It also binds trivalent Eu too weakly, by about 0.6 eV for each Eu atom beyond its usual error, in our test against measurement.", "r²SCAN can choose the wrong magnetic order in a metal."], "caution": "The crystal's structure or ground state is in some doubt; see the notes after the results.", "structure": {"cell": {"a": 6.616, "b": 6.445, "c": 8.693, "beta": 107.23}, "sites": [["K", "2e", 0.2272, 0.25, 0.4363], ["Eu", "2e", 0.2641, 0.25, 0.9451], ["Si", "2e", 0.7223, 0.25, 0.8196], ["S", "2e", 0.9052, 0.25, 0.0653], ["S", "2e", 0.9107, 0.25, 0.6633], ["S", "4f", 0.5051, 0.5021, 0.7783]], "relaxed_in": "r²SCAN", "starting_structure": "a calculated one from the Open Quantum Materials Database"}, "values": {"band_gap_eV": 0.31, "gap_type": "indirect", "valence_top_at": "Γ", "conduction_bottom_at": "zone-boundary point k = (0, 0.5, 0.5)", "least_direct_gap_eV": 0.4, "least_direct_gap_at": "zone-boundary point k = (0, 0, 0.5)", "band_gap_with_spin_orbit_eV": null}, "measured": ["Measured on KEuSiS4 (monoclinic): band gap 1.72 eV.", "Measured on KEuSiS4 (P21): band gap 1.72 eV."], "ground_state": {"method": "r²SCAN", "program": "dft", "energy_above_hull_meV_per_atom": 11, "band_gap_eV": 0.0, "magnetic_order": "ferromagnetic", "kind_of_order_is_decided_in_this_method": false}, "notes_on_the_results": {"notes": ["Both edges belong to the majority spin.", "The remaining notes are on the crystal's structure and ground state.", "The crystal lies 11 meV per atom above another structure of this formula, a measured one (COD 4319634) in space group P2_1.", "Its Eu has a moment of about 6 μB, which marks it as trivalent, or nearly so. The real trivalent ion has no moment in its ground state, since its orbital moment, which is left out here, cancels its spin. r²SCAN also puts its one empty majority-spin 4f level at or just above the Fermi level, which closes any real gap or makes it far too narrow.", "The magnetic order is undecided, since the lowest states are too close to rank with confidence.", "r²SCAN puts europium's filled 4f states too high, which often closes a gap, and then makes its magnetic order unreliable. In that functional the crystal's electrons nearly fill whole bands, so the real one may well be a semiconductor."]}, "run_times": {"this_property": ["HSE06 single point with band energies, 2 runs (14 atoms, 48 k-points, spin-polarised): 94 s (bands at 9 k-points) and 1.7 min (bands at 5 k-points) on 16 vCPUs (AMD EPYC).", "PBEsol+U single point (14 atoms, 12 k-points, spin-polarised): 27 s on 4 vCPUs (AMD EPYC).", "PBEsol+U search for the lowest filling of the orbitals (14 atoms, 12 k-points, spin-polarised, light settings): 2.9 min on 4 vCPUs (AMD EPYC).", "PBEsol+U single point (14 atoms, 12 k-points, spin-polarised): 12 s on 4 vCPUs (AMD EPYC).", "HSE06 single point with band energies (14 atoms, 48 k-points, bands at 9 k-points, spin-polarised): 15 min on 32 vCPUs (AMD EPYC).", "Together these used 9.3 vCPU-hours."]}}